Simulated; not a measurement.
{"formula": "Fe2CoSi", "space_group": "F-43m", "property": "relaxed structure and ground state", "method": {"name": "BLYP", "program": "dft", "in_general": "The crystal is relaxed with density functional theory in a plane-wave PAW code, using BLYP, a GGA functional, with spin. DFT starts from a learned potential's guess (PET-MAD or PET-OMat) where that lies near the starting structure, and from the starting structure too where the guess goes far. A few collinear magnetic orders are tried wherever a moment survives, and the relaxation keeps the starting symmetry unless such an order lowers it. All this is at 0 K, for perfectly ordered crystals, without zero-point energy, spin–orbit coupling, a Hubbard U or long-range dispersion forces."}, "structure": {"cell": {"a": 5.683}, "sites": [["Fe", "4a", 0, 0, 0], ["Fe", "4c", 0.25, 0.25, 0.25], ["Co", "4b", 0.5, 0.5, 0.5], ["Si", "4d", 0.75, 0.75, 0.75]], "relaxed_in": "BLYP", "starting_structure": "a calculated one from the Materials Project", "before_relaxation": {"space_group": "F-43m", "cell": {"a": 5.559}, "sites": [["Fe", "4a", 0, 0, 0], ["Fe", "4c", 0.25, 0.25, 0.25], ["Co", "4b", 0.5, 0.5, 0.5], ["Si", "4d", 0.75, 0.75, 0.75]]}}, "values": {"volume_Å3_per_atom": 11.47, "density_g_per_cm3": 7.19, "formation_energy_eV_per_atom": -0.194, "band_gap_eV": 0.0, "magnetic_order": "ferromagnetic", "net_spin_moment_μB_per_formula_unit": 4.98, "largest_atomic_spin_moment_μB": 2.64}, "notes_on_the_results": {"notes": ["Relaxed Fe₂CoSi: space group F-43m, 4 atoms in the primitive cell, 11.47 Å³ per atom, 7.19 g/cm³", "Neighbours: Fe1 has 4 Fe at 2.46 Å, 4 Si at 2.46 Å and 6 Co at 2.84 Å. Fe2 has 4 Co at 2.46 Å, 4 Fe at 2.46 Å and 6 Si at 2.84 Å. Co has 10 Fe (4 at 2.46 and 6 at 2.84 Å) and 4 Si at 2.46 Å. Si has 10 Fe (4 at 2.46 and 6 at 2.84 Å) and 4 Co at 2.46 Å.", "Formation energy: −0.194 eV per atom, from ferromagnetic bcc Fe (space group Im-3m), ferromagnetic hcp Co (space group P6_3/mmc) and Si (space group Fd-3m).", "Magnetism: ferromagnetic, with a net moment of 4.98 μB per formula unit (μ₀M = 1.266 T). The moments within atomic spheres, whose radii are about 0.4 of each atom's shortest bond and so grow with it, are Fe1 1.43, Fe2 2.64, Co 1.05, Si −0.04 μB.", "This is the lowest state found from 17 collinear starts. On the structure relaxed from parallel spins, rougher runs with fewer k-points give the states these energies in meV per Fe or Co atom, by the share of pairs that are opposed: parallel, 0; 1/4 of Fe1–Fe2 at 2.46 Å and 1/3 of Co–Fe1 at 2.84 Å, +98; 1/4 of Fe1–Fe2 at 2.46 Å and half of Co–Fe1 at 2.84 Å (0.8 μB on Co), +114. With each relaxed and with the full k-points, the best other state of short period lies 112 meV per Fe or Co atom higher. An order that turns over less often, as with two layers up and two down, or unevenly, as with one spin in four, lies closer to parallel spins, at +98 meV per Fe or Co atom in the rougher runs, but isn't counted as the best other state. The list leaves out further states, from +147 up.", "Band gap (BLYP): none, so it is a metal. The density of states at the Fermi level, averaged over about 0.1 eV, is 0.37 per eV per atom. Its spin polarisation is 67%, in favour of the majority spin."]}, "run_times": {"this_calculation": ["The learned potential PET-OMat, first guess at the structure, which DFT may not use (4 atoms): 11 s on 4 vCPUs (AMD EPYC).", "BLYP single point, 12 runs: from 3 s (4 atoms, 9×9×9 k-mesh, light settings) to 28 s (8 atoms, 864 k-points, spin-polarised) on 4 vCPUs (AMD EPYC), summing to 2.2 min.", "BLYP relaxation, 2 runs (4 atoms, spin-polarised, 5 steps): 9 s (1,024 k-points) and 34 s (17×17×17 k-mesh) on 4 vCPUs (AMD EPYC).", "BLYP relaxation, 2 runs (8 atoms, 500 k-points, spin-polarised, 5 steps): 5 s each on 16 vCPUs (AMD EPYC).", "BLYP single point, 9 runs (spin-polarised, light settings): from 3 s (4 atoms, 9×9×9 k-mesh) to 2.6 min (8 atoms, 432 k-points) on 4 vCPUs (AMD EPYC), summing to 7.9 min.", "BLYP single point (16 atoms, 216 k-points, spin-polarised, light settings): 34 s on 16 vCPUs (AMD EPYC).", "BLYP single point with band energies (4 atoms, 17×17×17 k-mesh, bands at 145 k-points, spin-polarised): 11 s on 4 vCPUs (AMD EPYC).", "Together these used 56 vCPU-minutes."]}}